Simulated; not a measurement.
{"formula": "Ni5Pt6Al", "space_group": "C2/m", "property": "plasma frequency and Fermi velocity", "method": {"name": "r²SCAN", "program": "The DFT code and BoltzTraP2 26.3.1", "known_error": "In our tests on 28 metals, its plasma frequencies missed the measured ones by 13% in the median and were mostly too high, most of all in the magnets Fe and FeSn, at 1.7 and 2.6 times the measured."}, "notes": ["The sums over the Fermi surface are at 300 K, without spin–orbit coupling. The plasma frequency is Drude's, unscreened. All electrons are taken to have one mean free path λ, which isn't calculated. Correlations that make electrons heavier are left out.", "These are the figures of the magnetic order that is given, and can change much with that order.", "The remaining notes are on the crystal's structure and ground state.", "r²SCAN can give a metal moments that are too large, or that the real one lacks, and can choose the wrong order."], "caution": "Some of these results are doubtful; see the notes after them.", "values": {"plasma_frequency_eV": 5.27, "rms_fermi_velocity_1e5_m_per_s": 4.45, "resistivity_times_mean_free_path_1e-16_ohm_m2": 10.0, "lowest_plasma_frequency_eV": 4.86, "highest_plasma_frequency_eV": 5.5, "resistivity_times_mean_free_path_along_best_axis_1e-16_ohm_m2": 9.36, "resistivity_times_mean_free_path_along_worst_axis_1e-16_ohm_m2": 11.5, "spin_polarisation_of_current_percent": 52}, "structure": {"cell": {"a": 13.027, "b": 5.47, "c": 4.488, "beta": 94.59}, "sites": [["Ni", "2a", 0, 0, 0], ["Ni", "4i", 0.167, 0, 0.6637], ["Ni", "4i", 0.3329, 0, 0.3385], ["Pt", "4h", 0, 0.2499, 0.5], ["Pt", "8j", 0.1661, 0.2492, 0.1626], ["Al", "2b", 0, 0.5, 0]], "relaxed_in": "r²SCAN", "starting_structure": "a calculated one from the Alexandria database"}, "ground_state": {"method": "r²SCAN", "program": "dft", "energy_above_hull_meV_per_atom": 5, "magnetic_order": "ferromagnetic"}, "notes_on_the_results": {"notes": ["The plasma frequency is 5.50 eV along b, 5.42 at 8° from c and 4.86 at 8° from the normal to the bc plane, with a root mean square of 5.27.", "The resistivity times λ is 9.36 × 10⁻¹⁶ Ω m² along b, 9.58 at 18° from c and 11.5 at 18° from the normal to the bc plane, with a harmonic mean of 10.0.", "The mean plasma frequency is 4.60 eV for the majority spin and 2.58 eV for the minority spin, which add in squares. In these sums the two spins have 0.16 and 0.55 states per eV and atom, with root-mean-square velocities of 8.14 and 2.48 × 10⁵ m/s. With one relaxation time, the current's spin polarisation is 52%, in favour of the majority spin.", "A check of the slopes at some points suggests that the interpolation makes the plasma frequency about 3% too low."]}, "run_times": {"this_property": ["r²SCAN single point with band energies, 82 runs (12 atoms, 540 k-points, spin-polarised): from 39 s (bands at 372 k-points) to 74 s (bands at 320 k-points) on 16 vCPUs, summing to 71 min.", "BoltzTraP2, band interpolation and Boltzmann transport, 4 runs (12 atoms): from 25 s (21 bands, 138 irreducible k-points) to 93 s (22 bands, 2,807 irreducible k-points) on 4 vCPUs (AMD EPYC), summing to 3.0 min.", "BoltzTraP2, band interpolation and Boltzmann transport, 2 runs (12 atoms, 22 bands): 4.0 min (7,684 irreducible k-points) and 21 min (15,990 irreducible k-points) on 32 vCPUs (AMD EPYC).", "Together these used 33 vCPU-hours."]}}